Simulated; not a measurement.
{"formula": "PdPtAg4", "space_group": "Pmmm", "property": "orbital make-up of the electronic states", "method": {"name": "r²SCAN, with Löwdin's projections of the states", "program": "our DFT code", "known_error": "In our tests on 61 crystals, our DFT code and VASP agreed within 0.05 eV on a centre and 1 point on a share nine times in ten, but another choice of orbitals often changes a share by 10 to 60% of itself, and typically moves a centre by 0.1 eV, or by 0.3 for an early metal's d and 0.7 for a metal's p."}, "notes": ["Our DFT code projects the states on free atoms' orbitals, made orthogonal by Löwdin's method, and our own script averages over energy, so counts and shares are approximate.", "A shell's centre is the mean energy of the middle 80% of its filled states, over all its element's atoms, and its marks are the means around their 10% and 90% points. Its count includes its share of the bonds, so a formally empty shell has one too.", "Energies are from the Fermi level, and states are counted down to −12 eV. A shell may have gaps between its marks, so its centre is a mean and needn't be a level. Weight in a distant band can pull a mark far out, and the centre too.", "Densities of states are of both spins, and are converged to about 5%, except beside narrow peaks and in dips. Those at the Fermi level are averaged over about 0.1 eV, so beside a steep edge they take in its tail.", "These states are calculated without spin–orbit coupling, which would split Pt 5d."], "caution": "Some of these results are doubtful; see the notes after them.", "values": {"filled_shells": {"Pd 4d": {"electrons_per_atom": 9.5, "centre_eV": -2.04, "lower_mark_eV": -4.5, "upper_mark_eV": -1.0}, "Pt 5d": {"electrons_per_atom": 9.3, "centre_eV": -2.25, "lower_mark_eV": -5.1, "upper_mark_eV": -0.8}, "Ag 4d": {"electrons_per_atom": 9.9, "centre_eV": -4.51, "lower_mark_eV": -5.8, "upper_mark_eV": -2.7}}, "states_at_the_fermi_level_per_eV_per_atom": 0.27, "mean_states_per_eV_per_atom_in_ranges_from_the_fermi_level": {"−1.5 to 0 eV": 1.09, "−0.3 to 0 eV": 0.29, "0 to 0.3 eV": 0.28, "0 to 1.5 eV": 0.27}, "shares_at_the_fermi_level_percent": {"Pt 5d": 22, "Pd 4d": 15, "Ag 4d": 12, "the rest": 51}, "states_at_the_fermi_level_per_eV_per_atom_of_its_element": {"Pd 4d": 0.25, "Pt 5d": 0.36, "Ag 4d": 0.048}}, "structure": {"cell": {"a": 2.833, "b": 4.079, "c": 8.529}, "sites": [["Pd", "1a", 0, 0, 0], ["Pt", "1h", 0.5, 0.5, 0.5], ["Ag", "2q", 0, 0, 0.3344], ["Ag", "2t", 0.5, 0.5, 0.1645]], "relaxed_in": "r²SCAN", "starting_structure": "a calculated one from the Alexandria database"}, "ground_state": {"method": "r²SCAN", "program": "our DFT code", "energy_above_hull_meV_per_atom": 35, "magnetic_order": "none"}, "notes_on_the_results": {"notes": ["Within 1.5 eV of the Fermi level the density of states, per eV and atom and averaged over about 0.1 eV, is highest (2.25) at −1.40 eV. It stays above half of that from −1.73 to −0.88 eV, which reaches beyond those 1.5 eV. Within 1.5 eV of the Fermi level it is lowest (0.24) at the upper end of that range.", "The rest of the states lies in shells that aren't named, such as most elements' outer s, or in no orbital, as between the atoms. At the Fermi level it is so large that the named shells are a poor description. Most metals' empty p shells aren't projected on, so their neighbours' counts and shares take in part of that weight."]}, "run_times": {"this_property": ["Our DFT code, r²SCAN single point with density of states (6 atoms, 468 k-points, 2,944-point k-mesh for the density of states): 26 s on 16 vCPUs (Intel Xeon)."]}}